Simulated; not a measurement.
{"formula": "ScTi2Co2", "space_group": "P4/mbm", "property": "Bader charges", "method": {"name": "r²SCAN, with Bader's analysis of the density", "program": "our DFT code", "known_error": "In our tests on over 100 crystals, our DFT code's and VASP's mean charges of an element differed by 0.01 e in the median, and by about 0.3 e at most, in perchlorates, where our DFT code's match a calculation with all the electrons."}, "notes": ["A Bader charge is not an oxidation state: in a salt it's usually smaller, and in an alloy it also counts how the atoms share the space.", "Our own script averages the atoms' charges, and gives any maximum of the density on a bond between two like atoms of a non-metal or metalloid to those atoms.", "Electrons between the atoms, as in an electride, count as an atom's unless the density has a maximum there.", "The remaining notes are on the crystal's structure and ground state.", "r²SCAN puts the magnetic metals Cr, Fe and Co too low in energy beside many of their compounds, so one that has been made can seem unstable, most of all where that element is among its competing phases.", "r²SCAN can give a metal moments that are too large, or that the real one lacks, and can choose the wrong order."], "values": {"mean_charges_e": {"Sc": 1.24, "Ti": 1.12, "Co": -1.75}, "mean_basin_volumes_Å3": {"Sc": 12.4, "Ti": 11.4, "Co": 20.1}}, "structure": {"cell": {"a": 7.126, "c": 2.975}, "sites": [["Sc", "2a", 0, 0, 0], ["Ti", "4h", 0.1538, 0.6538, 0.5], ["Co", "4g", 0.3639, 0.8639, 0]], "relaxed_in": "r²SCAN", "starting_structure": "a calculated one from the Alexandria database"}, "ground_state": {"method": "r²SCAN", "program": "our DFT code", "energy_above_hull_meV_per_atom": 192, "magnetic_order": "antiferromagnetic"}, "run_times": {"this_property": ["Our DFT code, r²SCAN single point with Bader charges (10 atoms, 550 k-points, spin-polarised): 77 s on 16 vCPUs (Intel Xeon)."]}}